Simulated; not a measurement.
{"formula": "CrNbSe4", "space_group": "P-6m2", "property": "band gap", "method": {"name": "HSE06, without phonons or spin–orbit coupling", "program": "dft", "known_error": "In our tests HSE06 left no gap in two magnets that are measured to have one of about 1 eV or more."}, "notes": ["The calculation keeps the crystal's symmetry, so it could miss a gap that needs orbitals or charges to order, or atoms to pair.", "Spin–orbit coupling, which is left out, can open a gap in a partly filled 4d or 5d shell.", "The remaining notes are on the crystal's structure and ground state.", "Without a U, r²SCAN+rVV10 can turn an insulating sulfide or selenide with moments into a metal, as r²SCAN did GaV₄S₈ in our tests, though most such metals had no gap in HSE06 either.", "r²SCAN+rVV10 can give a metal moments that are too large, or that the real one lacks, and can choose the wrong order."], "caution": "The crystal's structure or ground state is in some doubt; see the notes after the results.", "values": {"band_gap_eV": 0.0}, "structure": {"cell": {"a": 3.419, "c": 12.787}, "sites": [["Cr", "1a", 0, 0, 0], ["Nb", "1d", "1/3", "2/3", 0.5], ["Se", "2g", 0, 0, 0.3682], ["Se", "2h", "1/3", "2/3", 0.12]], "relaxed_in": "r²SCAN+rVV10", "starting_structure": "a calculated one from the Open Quantum Materials Database"}, "ground_state": {"method": "r²SCAN+rVV10", "program": "dft", "energy_above_hull_meV_per_atom": 112, "band_gap_eV": 0.0, "magnetic_order": "antiferromagnetic"}, "notes_on_the_results": {"notes": ["The remaining notes are on the crystal's structure and ground state.", "In its magnetic order, a distortion shifts atoms by up to 0.03 Å, which is averaged out in the structure that is given."]}, "run_times": {"this_property": ["HSE06 single point with band energies, 2 runs (24 atoms, 45 k-points, bands at 10 k-points, spin-polarised): 8.8 to 10 min each on 32 vCPUs (Intel Xeon).", "PBEsol+U single point, 6 runs (24 atoms, 10 k-points, spin-polarised): 30 to 45 s each on 4 vCPUs (Intel Xeon), summing to 3.5 min.", "PBEsol+U search for the lowest filling of the orbitals (24 atoms, 10 k-points, spin-polarised, light settings): 3.4 min on 4 vCPUs (Intel Xeon).", "Together these used 10 vCPU-hours."]}}